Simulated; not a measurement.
{"formula": "Eu2BN2Br", "space_group": "R-3m", "property": "refractive index and optical absorption", "method": {"name": "r²SCAN by independent particles, moved to HSE06's gap, without excitons, local fields, phonons or spin–orbit coupling", "program": "dft", "known_error": "We have no test on magnets, and in our tests on 54 other crystals with direct gaps over 1.2 eV, it missed the refractive index measured below the gap by 3% on average."}, "notes": ["The onsets share the error of HSE06's gap. In our tests on three rock-salt chalcogenides of divalent europium, HSE06's gap was 1 to 1.5 eV narrower than the measured one, and we have no test on its other compounds.", "The remaining notes are on the crystal's structure and ground state.", "r²SCAN can make the volume of a compound of divalent Eu 5% too small.", "r²SCAN puts europium's filled 4f states too high, so the real gap may be much wider than r²SCAN's.", "r²SCAN can choose the wrong magnetic order, or give one to a crystal that really has none."], "caution": "Some of these results are doubtful; see the notes after them.", "structure": {"cell": {"a": 4.025, "c": 26.604}, "sites": [["Eu", "6c", 0, 0, 0.2513], ["B", "3a", 0, 0, 0], ["N", "6c", 0, 0, 0.0505], ["Br", "3b", 0, 0, 0.5]], "relaxed_in": "r²SCAN", "starting_structure": "a calculated one from the Materials Project"}, "values": {"refractive_index_at_long_wavelengths": 2.16, "electronic_permittivity": 4.66, "refractive_index_at_589_nm": 2.4, "refractive_index_at_589_nm_by_polarisation": {"across c": 2.34, "along c": 2.52}, "birefringence_at_long_wavelengths": 0.072, "birefringence_at_589_nm": 0.178, "abbe_number": null, "onset_of_direct_absorption_at_1_per_μm_eV": 1.84, "onset_above_band_gap_eV": 0.16, "onset_of_direct_absorption_at_10_per_μm_eV": 2.68, "direct_absorption_at_589_nm_per_μm": 1.2, "efficiency_of_an_ideal_solar_cell_0.5_μm_thick_by_direct_absorption_percent": 20.8}, "ground_state": {"method": "r²SCAN", "program": "dft", "energy_above_hull_meV_per_atom": 0, "magnetic_order": "ferromagnetic", "kind_of_order_is_decided_in_this_method": false}, "notes_on_the_results": {"notes": ["Every transition is moved up by 1.57 eV, which makes the least direct gap 1.79 eV, as in HSE06. The band gap in HSE06 is 1.68 eV, and without phonons nothing is absorbed between the two.", "The transition across r²SCAN's least direct gap, at Γ, is weak: its Kane energy 2|p|²/m is 0.04 eV, as a mean over polarisations (0.06 across c and 0.02 along c). That is summed over the 3 transitions within about 0.03 eV of the lowest. No transition at that point up to 3.0 eV higher has a mean Kane energy of 1 eV.", "Some polarisation reaches 1 per μm at 1.82 eV, and at 2.13 eV all of them do, a spread of 0.30 eV. By axis, it is first reached at 1.82 eV across c and 2.13 eV along c. In between, the strongest absorption falls back to 1.4 per μm, at 2.12 eV.", "Up to 9 eV, the mean ε₂, smoothed, has peaks of 4.6 at 3.1 eV and 3.2 at 6.9 eV.", "Light of 589 nm lies above the direct gap, so the index there is the real part of a complex one, which we haven't tested and which can change fast with the wavelength. The mean index rises by 0.2454 from 656 to 486 nm, for an Abbe number of 5.7, which doesn't count, since the crystal absorbs at or near those wavelengths.", "Sunlight (AM1.5G) offers 23.0 mA/cm² above the band gap of 1.68 eV, of which a film 500 nm thick on a mirror, with no reflection at its front, absorbs 16.4 by direct transitions. With only the radiative loss of a perfect absorber with that gap, a film's efficiency would be 20.8%. That is as uncertain as the absorption near the edge.", "The shift exceeds the gap that it corrects, so the strength of the absorption near the edge is uncertain. Where that absorption is strong, the index is uncertain too, even at long wavelengths. In a magnet one shift for all transitions is crude, and those within an ion's own shell, which colour many such crystals, are missing. Local fields, which are strong in a molecule or a molecular ion, would lower the index most along its bonds, and can halve the birefringence. r²SCAN misplaces the f levels of Eu, so the transitions from or to them are unreliable.", "The remaining notes are on the crystal's structure and ground state.", "The magnetic order is undecided, since the lowest states are too close to rank with confidence.", "The gap depends on the order: in r²SCAN and on the same k-points, another state, with opposed spins and no net moment, has a gap that is 0.10 eV wider."]}, "run_times": {"this_property": ["HSE06 single point with band energies (6 atoms, 50 k-points, bands at 3 k-points, spin-polarised): 17 s on 16 vCPUs (AMD EPYC).", "r²SCAN single point with independent-particle optics, 2 runs (6 atoms, 392 k-points, spin-polarised): 37 s (1 k-point for the optics, 33 empty bands) and 2.6 min (49 empty bands) on 4 vCPUs (AMD EPYC).", "Together these used 17 vCPU-minutes."]}}